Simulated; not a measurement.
{"formula": "C14H17NO5", "space_group": "P2_1", "property": "band gap", "method": {"name": "HSE06, without phonons or spin–orbit coupling, but for the values that name the coupling", "program": "dft", "known_error": ""}, "notes": ["HSE06's band edges were sought on its k-mesh, at points where the ground state's bands lie at or near their edges, and where its own levels pointed to a narrower gap. So a place that symmetry doesn't fix is usually taken from those bands, and is only rough.", "Coordinates of k are in the reciprocal axes of the conventional cell."], "values": {"band_gap_eV": 3.75, "gap_type": "indirect", "valence_top_at": "near k = (0, 0.3, 0.5)", "conduction_bottom_at": "zone-boundary point k = (0, 0, 0.5)", "least_direct_gap_eV": 3.8, "least_direct_gap_at": "near k = (0, 0.17, 0.5)", "band_gap_with_spin_orbit_eV": 3.75}, "structure": {"cell": {"a": 10.063, "b": 5.865, "c": 11.207, "beta": 97.32}, "sites": [["C", "2a", 0.0247, 0, 0.138], ["C", "2a", 0.1163, 0.8673, 0.3943], ["C", "2a", 0.1214, 0.8543, 0.5188], ["C", "2a", 0.1578, 0.0833, 0.2049], ["C", "2a", 0.1632, 0.0604, 0.34], ["C", "2a", 0.1737, 0.0342, 0.5908], ["C", "2a", 0.2151, 0.2401, 0.4137], ["C", "2a", 0.2212, 0.2272, 0.5379], ["C", "2a", 0.2591, 0.7072, 0.1393], ["C", "2a", 0.2758, 0.9647, 0.1515], ["C", "2a", 0.2938, 0.0772, 0.0294], ["C", "2a", 0.3924, 0.9676, 0.9573], ["C", "2a", 0.4047, 0.0131, 0.2363], ["C", "2a", 0.4604, 0.8036, 0.668], ["H", "2a", -0.0033, 0.8281, 0.1608], ["H", "2a", 0.0234, 0.0165, 0.0409], ["H", "2a", 0.0725, 0.7261, 0.3405], ["H", "2a", 0.0833, 0.7032, 0.5585], ["H", "2a", 0.1657, 0.2637, 0.1833], ["H", "2a", 0.1771, 0.0245, 0.6878], ["H", "2a", 0.1739, 0.662, 0.0736], ["H", "2a", 0.2442, 0.6346, 0.2261], ["H", "2a", 0.2512, 0.3921, 0.3732], ["H", "2a", 0.2624, 0.3677, 0.5935], ["H", "2a", 0.3479, 0.6266, 0.1124], ["H", "2a", 0.3516, 0.8058, 0.9204], ["H", "2a", 0.3678, 0.7339, 0.6932], ["H", "2a", 0.4094, 0.0788, 0.883], ["H", "2a", 0.4602, 0.9886, 0.6701], ["H", "2a", 0.4869, 0.929, 0.0133], ["H", "2a", 0.4765, 0.741, 0.5792], ["O", "2a", 0.0805, 0.8532, 0.8583], ["O", "2a", 0.1725, 0.5684, 0.7777], ["O", "2a", 0.232, 0.247, -0.0051], ["O", "2a", 0.4281, 0.2364, 0.2444], ["O", "2a", 0.4751, 0.8693, 0.2893], ["N", "2a", 0.0852, 0.651, 0.83]], "relaxed_in": "r²SCAN+rVV10", "starting_structure": "a measured one from the Crystallography Open Database"}, "ground_state": {"method": "r²SCAN+rVV10", "program": "dft", "energy_above_hull_meV_per_atom": 269, "band_gap_eV": 2.75, "magnetic_order": "none"}, "notes_on_the_results": {"notes": ["Spin–orbit coupling doesn't change the gap in r²SCAN on this structure, and so is taken not to change HSE06's.", "The remaining notes are on the crystal's structure and ground state.", "Its volume ends 5% smaller than in the measured structure from which it began. The calculation leaves out thermal and zero-point expansion."]}, "run_times": {"this_property": ["HSE06 single point with band energies (74 atoms, 18 k-points, bands at 8 k-points): 85 s on 32 vCPUs (Intel Xeon).", "r²SCAN single point, 2 runs (74 atoms): 8 s (18 k-points) and 59 s (72 k-points) on 16 vCPUs.", "r²SCAN single point with band energies, 2 runs (74 atoms, 18 k-points): 45 s (bands at 36 k-points) and 69 s (bands at 45 k-points) on 16 vCPUs (Intel Xeon).", "r²SCAN+SOC single point with band energies (74 atoms, 18 k-points, with a search for the band edges over many further k-points): 2.8 min on 16 vCPUs (Intel Xeon).", "Together these used 2.3 vCPU-hours.", "Of these, the runs added for a study of the band edges with spin–orbit coupling (methods run: r²SCAN, r²SCAN+SOC) used 93 vCPU-minutes.", "A calculation may also rest on runs that weren't added for it."]}}